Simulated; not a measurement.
{"formula": "Sr2PaScAs4", "space_group": "P2/m", "property": "refractive index and optical absorption", "method": {"name": "r²SCAN with spin–orbit coupling, by independent particles, with the shift that would give HSE06's gap without the coupling, and without excitons, local fields or phonons", "program": "dft", "known_error": "In our tests it missed 15 measured gaps of compounds of Tl, Pb or Bi by 0.4 eV on average, mostly too low, and eight refractive indices were 4% too high."}, "notes": ["Each transition is smeared by 0.1 eV, which limits how well an onset is placed.", "r²SCAN misplaces the f levels of Pa, so the transitions from or to them are unreliable.", "The remaining notes are on the crystal's structure and ground state.", "Few compounds of Pa have been made, so a missing competing phase is likelier than usual."], "caution": "The crystal's structure or ground state is in some doubt; see the notes after the results.", "structure": {"cell": {"a": 7.135, "b": 4.2, "c": 7.441, "beta": 108.83}, "sites": [["Sr", "1a", 0, 0, 0], ["Sr", "1e", 0.5, 0.5, 0], ["Pa", "1f", 0, 0.5, 0.5], ["Sc", "1g", 0.5, 0, 0.5], ["As", "2m", 0.2411, 0, 0.7156], ["As", "2n", 0.2625, 0.5, 0.2875]], "relaxed_in": "r²SCAN+rVV10", "starting_structure": "a calculated one from the Alexandria database"}, "values": {"refractive_index_at_long_wavelengths": 3.56, "electronic_permittivity": 12.7, "refractive_index_at_589_nm": 3.62, "refractive_index_at_589_nm_by_polarisation": {"at 43° from c": 3.27, "at 24° from a": 3.75, "along b": 3.82}, "birefringence_at_long_wavelengths": 0.356, "birefringence_at_589_nm": 0.559, "abbe_number": null, "onset_of_direct_absorption_at_1_per_μm_eV": 0.87, "onset_above_band_gap_eV": 0.2, "onset_of_direct_absorption_at_10_per_μm_eV": 1.44, "direct_absorption_at_589_nm_per_μm": 32, "efficiency_of_an_ideal_solar_cell_0.5_μm_thick_by_direct_absorption_percent": 19.3}, "ground_state": {"method": "r²SCAN+rVV10", "program": "dft", "energy_above_hull_meV_per_atom": 32, "magnetic_order": "none"}, "notes_on_the_results": {"notes": ["Every transition is moved up by 0.12 eV, which without the coupling would make the least direct gap 0.74 eV, as in HSE06. The coupling narrows r²SCAN's least direct gap by 0.08 eV, to 0.55 eV, which the shift makes 0.67 eV. The band gap is taken as 0.67 eV too, since the change in r²SCAN's would leave the one in HSE06 at 0.70 eV, above that direct gap.", "Some polarisation reaches 1 per μm at 0.76 eV, and at 1.16 eV all of them do, a spread of 0.40 eV. The first polarisation lies at 50° from c and the last at 18° from c, 67° apart.", "Up to 8 eV, the mean ε₂, smoothed by 0.1 eV, has a peak of 12 at 2.4 eV.", "Light of 589 nm lies above the direct gap, so the index there is the real part of a complex one, which we haven't tested and which can change fast with the wavelength. The mean index doesn't rise from 656 nm to 486, where it is 3.83 and 3.16, so it has no Abbe number.", "Sunlight (AM1.5G) offers 61.1 mA/cm² above the band gap of 0.67 eV, of which a film 500 nm thick on a mirror, with no reflection at its front, absorbs 53.8. With only the radiative loss of a perfect absorber with that gap, a film's efficiency would be 19.3%.", "Without the coupling, by the same functional and shift, absorption would reach 1 per μm at 0.90 eV, which is 0.16 eV above its band gap of 0.74 eV; the spread between polarisations would be 0.52 eV; at 589 nm the absorption would be 33 per μm and the index 3.90; a film's efficiency would be 22.0%.", "The remaining notes are on the crystal's structure and ground state.", "At its size, the gap in r²SCAN+rVV10 is typically 20 to 40% too narrow, by our tests, and can be under half the real one."]}, "run_times": {"this_property": ["r²SCAN single point, 2 runs (8 atoms): 14 s (48 k-points) and 29 s (200 k-points) on 4 vCPUs (Intel Xeon).", "r²SCAN single point with band energies (8 atoms, 120 k-points, bands at 184 k-points): 10 s on 16 vCPUs (Intel Xeon).", "r²SCAN single point with band energies (8 atoms, 120 k-points, bands at 36 k-points): 31 s on 4 vCPUs (Intel Xeon).", "HSE06 single point with band energies (8 atoms, 80 k-points, bands at 6 k-points): 5.3 min on 16 vCPUs (Intel Xeon).", "r²SCAN+SOC single point with band energies (8 atoms, 80 k-points, with a search for the band edges over many further k-points): 31 s on 16 vCPUs (Intel Xeon).", "r²SCAN+SOC ground state and band symmetries (8 atoms, 96 k-points): 1.8 min on 16 vCPUs (Intel Xeon).", "r²SCAN+SOC single point with independent-particle optics (8 atoms, 252 k-points, 2,016-point k-mesh for the optics, 132 empty bands): 24 min on 32 vCPUs (Intel Xeon).", "r²SCAN single point with independent-particle optics (8 atoms, 252 k-points, 2,016-point k-mesh for the optics, 118 bands): 74 s on 16 vCPUs (Intel Xeon).", "r²SCAN single point with independent-particle optics (8 atoms, 144 k-points, 72-point k-mesh for the optics, 118 bands, k·p interpolation between the k-points): 2.1 min on 4 vCPUs (Intel Xeon).", "Together these used 15 vCPU-hours."]}}